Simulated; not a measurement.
{"formula": "Y4NiPt3", "space_group": "Pmm2", "property": "Bader charges", "method": {"name": "r²SCAN, with Bader's analysis of the density", "program": "our DFT code", "known_error": "In our tests on over 100 crystals, our DFT code's and VASP's mean charges of an element differed by 0.01 e in the median, and by about 0.3 e at most, in perchlorates, where our DFT code's match a calculation with all the electrons."}, "notes": ["Sites are numbered by element in the order of the structure's list, and are given only where an element's atoms differ by 0.05 e or more.", "A Bader charge is not an oxidation state: in a salt it's usually smaller, and in an alloy it also counts how the atoms share the space.", "Our own script averages the atoms' charges, and gives any maximum of the density on a bond between two like atoms of a non-metal or metalloid to those atoms.", "Electrons between the atoms, as in an electride, count as an atom's unless the density has a maximum there.", "The values leave out spin–orbit coupling."], "caution": "The crystal's structure or ground state is in some doubt; see the notes after the results.", "values": {"mean_charges_e": {"Y": 1.69, "Ni": -1.26, "Pt": -1.84}, "charges_of_unlike_sites_e": {"Y1": 1.7, "Y2": 1.74, "Y3": 1.7, "Y4": 1.62, "Pt1": -1.96, "Pt2": -1.76, "Pt3": -1.79}, "mean_basin_volumes_Å3": {"Y": 15.6, "Ni": 23.3, "Pt": 29.3}}, "structure": {"cell": {"a": 3.805, "b": 4.367, "c": 10.45}, "sites": [["Y", "1a", 0, 0, 0], ["Y", "1b", 0, 0.5, 0.2835], ["Y", "1c", 0.5, 0, 0.5069], ["Y", "1d", 0.5, 0.5, 0.7805], ["Ni", "1a", 0, 0, 0.7187], ["Pt", "1b", 0, 0.5, 0.5679], ["Pt", "1c", 0.5, 0, 0.2308], ["Pt", "1d", 0.5, 0.5, 0.0544]], "relaxed_in": "r²SCAN", "starting_structure": "a calculated one from the Alexandria database"}, "ground_state": {"method": "r²SCAN", "program": "our DFT code", "energy_above_hull_meV_per_atom": 8, "magnetic_order": "none"}, "notes_on_the_results": {"notes": ["The remaining notes are on the crystal's structure and ground state.", "Another structure of this formula, one from OQMD in space group Pm, lies 7 meV per atom below the crystal."]}, "run_times": {"this_property": ["Our DFT code, r²SCAN single point with Bader charges (8 atoms, 528 k-points): 50 s on 4 vCPUs (AMD EPYC)."]}}